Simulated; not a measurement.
{"formula": "Ca2Ag4In3", "space_group": "P-3m1", "property": "relaxed structure and formation energy", "method": {"name": "r²SCAN", "program": "dft", "known_error": "On alloys and other crystals with few anions or none in our tests, it missed measured formation enthalpies by 0.05 eV per atom and volumes by 1.5% on average. Its competing phases and elements may have used any of our builds. Put on one zero, their energies agreed within 0.13 meV per atom in nine of ten, but about one magnetic run in fifty ended in another state."}, "notes": ["A learned potential took the relaxation's first steps, and DFT finished it. No distortion of lower symmetry was looked for, except any that an order of spins or orbitals brings, so the crystal may be unstable against one.", "The hull is built from a list of measured and predicted phases of these elements, in the same method. Most of those were relaxed by a learned potential and then loosely by DFT, which in a few left the potential's cell as it was.", "In our tests the cohesive energies of 22 transition metals missed by 0.4 eV per atom on average, and a compound carries its elements' errors in proportion.", "The states at the Fermi level are averaged over about 0.1 eV.", "A label such as Ag1 counts that element's sites, in the structure's order.", "The formation energy is relative to fcc Ca, fcc Ag and tetragonal In.", "Our list of phases has no other structure of this formula, so none was compared."], "values": {"formation_energy_eV_per_atom": -0.279, "energy_above_hull_meV_per_atom": 72, "cohesive_energy_eV_per_atom": 2.82, "band_gap_eV": 0.0, "states_at_fermi_level_per_eV_per_atom": 0.36, "unenhanced_sommerfeld_coefficient_mJ_per_K2_per_mol_of_atoms": 0.86, "density_g_per_cm3": 7.16, "volume_Å3_per_atom": 22.06, "magnetic_order": "none", "dimensions_of_bonding": 3, "is_polar": false, "nearest_neighbours_Å": {"Ag–Ag": 2.8, "Ag–In": 2.91, "Ca–Ag": 2.96}, "neighbours": {"Ca": "7 Ag (1 at 2.96 and 6 at 3.10 Å) and 7 In (3 at 3.37, 1 at 3.42 and 3 at 3.53 Å)", "Ag1": "1 Ag at 2.80 Å, 4 In (3 at 2.91 and 1 at 3.29 Å) and 3 Ca at 3.10 Å", "Ag2": "4 Ca (1 at 2.96 and 3 at 3.10 Å), 4 In (3 at 2.99 and 1 at 3.00 Å) and 3 Ag at 3.35 Å", "In1": "8 Ag (6 at 2.99 and 2 at 3.29 Å) and 6 Ca at 3.53 Å", "In2": "4 Ag (3 at 2.91 and 1 at 3.00 Å), 3 In at 3.29 Å and 4 Ca (3 at 3.37 and 1 at 3.42 Å)"}, "lowest_mixture_of_other_formulas": [{"formula": "CaIn2", "space_group": "P6_3/mmc", "share_of_atoms": 0.5, "formation_energy_eV_per_atom": -0.594, "structure_is_from": "the Materials Project"}, {"formula": "Ca2Ag7", "space_group": "Cmcm", "share_of_atoms": 0.25, "formation_energy_eV_per_atom": -0.218, "structure_is_from": "the Materials Project"}, {"formula": "Ag", "share_of_atoms": 0.25}], "energy_above_that_mixture_meV_per_atom": 72}, "structure": {"cell": {"a": 4.943, "c": 9.38}, "sites": [["Ca", "2d", "1/3", "2/3", 0.222], ["Ag", "2c", 0, 0, 0.3505], ["Ag", "2d", "1/3", "2/3", 0.9064], ["In", "1a", 0, 0, 0], ["In", "2d", "1/3", "2/3", 0.5869]], "relaxed_in": "r²SCAN", "before_relaxation": {"source": "a calculated one from the Alexandria database", "space_group": "P-3m1", "cell": {"a": 5.005, "c": 9.378}, "sites": [["Ca", "2d", "1/3", "2/3", 0.2229], ["Ag", "2c", 0, 0, 0.3463], ["Ag", "2d", "1/3", "2/3", 0.9025], ["In", "1a", 0, 0, 0], ["In", "2d", "1/3", "2/3", 0.5834]]}}, "notes_on_the_results": {"notes": ["No lower state came from starting with parallel spins."]}, "run_times": {"relaxation_and_ground_state": ["The learned potential PET-MAD, first guess at the structure, which DFT may not use (9 atoms): 14 s on 4 vCPUs (AMD EPYC).", "r²SCAN single point, 5 runs (9 atoms): from 10 s (196 k-points, spin-polarised, light settings) to 27 s (576 k-points) on 4 vCPUs (Intel Xeon), summing to 84 s.", "r²SCAN relaxation, 2 runs (9 atoms): 5 s (243 k-points, 5 steps) and 24 s (576 k-points, 4 steps) on 16 vCPUs.", "r²SCAN single point with band energies (9 atoms, 243 k-points, bands at 157 k-points): 8 s on 16 vCPUs (AMD EPYC).", "Together these used 16 vCPU-minutes."]}}